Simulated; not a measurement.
{"formula": "Ba2CuO2Cl", "space_group": "R-3m", "property": "electronic permittivity and Born charges", "method": {"name": "HSE06 perturbation theory, with the ions held, on the structure from r²SCAN", "program": "dft", "known_error": "In our tests of HSE06 on 19 crystals without moments, the electronic permittivity was typically 2% from the measured one, and at worst 35% too low."}, "notes": ["The indices and the reflectance, at normal incidence, hold well below the gap and above the vibrations, and the polarisability is by Clausius and Mossotti's relation. A single permittivity is a mean over directions, and the single index and the reflectance follow from the mean electronic permittivity. The principal indices are listed lowest first, and the birefringence is their spread.", "Tensors have x along a and y in the plane of a and b, and a Born tensor is that of the atom at its site's listed position, with a row for each direction of the field.", "The structure's stability wasn't tested in HSE06.", "The remaining notes are on the crystal's structure and ground state.", "r²SCAN puts Cu's and Ag's filled d levels too high, so such a compound's gap is typically 0.8 to 1.5 eV too narrow, and can close."], "structure": {"cell": {"a": 4.282, "c": 28.382}, "sites": [["Ba", "6c", 0, 0, 0.2456], ["Cu", "3a", 0, 0, 0], ["O", "6c", 0, 0, 0.063], ["Cl", "3b", 0, 0, 0.5]], "relaxed_in": "r²SCAN", "starting_structure": "a measured one from the Crystallography Open Database"}, "values": {"electronic_permittivity": 3.23, "refractive_index": 1.8, "principal_refractive_indices": [1.747, 1.824, 1.824], "birefringence": 0.077, "reflectance_below_the_gap": 0.081, "electronic_polarisability_Å3_per_formula_unit": 15.3, "electronic_permittivity_tensor": [[3.33, 0, 0], [0, 3.33, 0], [0, 0, 3.05]], "born_charges_e": [{"site": "Ba", "mean": 2.6, "tensor": [[2.84, 0, 0], [0, 2.84, 0], [0, 0, 2.13]]}, {"site": "Cu", "mean": 0.07, "tensor": [[-0.55, 0, 0], [0, -0.55, 0], [0, 0, 1.32]]}, {"site": "O", "mean": -1.97, "tensor": [[-1.95, 0, 0], [0, -1.95, 0], [0, 0, -2.02]]}, {"site": "Cl", "mean": -1.33, "tensor": [[-1.23, 0, 0], [0, -1.23, 0], [0, 0, -1.54]]}]}, "ground_state": {"method": "r²SCAN", "program": "dft", "energy_above_hull_meV_per_atom": 0, "magnetic_order": "none"}, "run_times": {"this_property": ["HSE06 single point (6 atoms, 32 k-points): 8 s on 16 vCPUs (AMD EPYC).", "HSE06 DFPT permittivity and Born charges with their ground state (6 atoms, 32 k-points, further k-points of its own for the field's response): 27 s on 16 vCPUs (AMD EPYC).", "Together these used 9.3 vCPU-minutes."]}}